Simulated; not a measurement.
{"formula": "Co2TiGa", "space_group": "Fm-3m", "property": "surface energy and work function", "of": {"face": "(1 1 0)", "termination": "Co2TiGa, with Co2TiGa at 2.08 Å beneath it as cut"}, "method": {"name": "r²SCAN on a slab", "program": "dft", "known_error": "In our r²SCAN tests on four faces of Fe and Ni, work functions were 0.25 to 1.0 eV too low, and Fe's mean surface energy matched measurement; other magnets' are untested."}, "notes": ["The slab was started in the crystal's magnetic order, and no other was tried at the face.", "The surface stress is rough: in our test on one face of a metal, it went from 0.8 to 1.9 N/m with the mesh and the thickness.", "The moments are sizes, for each element's outermost atoms, however deep those lie. Each is within a sphere whose radius is about 0.4 of its atom's shortest bond, so a change in that bond at the face changes the value by that alone.", "The cut breaks 16.9 Co–Co (2.94 Å), 16.9 Co–Ga (2.52 Å), 16.9 Co–Ti (2.52 Å) and 16.9 Ti–Ga (2.94 Å) bonds per nm², for the two new faces together.", "The slab is bare and stoichiometric. A learned potential (PET-OMat) chose its cut and starting positions, from which r²SCAN relaxed it. A reconstruction may have been missed, and no other thickness was tried.", "The remaining notes are on the crystal's structure and ground state.", "r²SCAN can give a metal moments that are too large, or that the real one lacks, and can choose the wrong order."], "caution": "The crystal's structure or ground state is in some doubt; see the notes after the results.", "structure": {"cell": {"a": 5.817}, "sites": [["Co", "8c", 0.25, 0.25, 0.25], ["Ti", "4a", 0, 0, 0], ["Ga", "4b", 0.5, 0.5, 0.5]], "relaxed_in": "r²SCAN", "starting_structure": "a measured one from the Crystallography Open Database", "slab": {"atoms": 24, "thickness_A": 12.5, "surface_cell": {"a": 4.16, "b": 5.67, "gamma": 90.0}}}, "values": {"surface_energy_J_per_m2": 2.3, "work_function_eV": 4.47, "tensile_surface_stress_averaged_over_directions_N_per_m": 2.2, "outer_atoms_move_out_from_slab_middle_A": {"Co": -0.07, "Ga": 0.06, "Ti": -0.05}, "moment_within_spheres_of_topmost_atoms_μB": {"Co": 1.38}, "their_moment_within_spheres_in_the_crystal_μB": {"Co": 1.17}}, "ground_state": {"method": "r²SCAN", "program": "dft", "energy_above_hull_meV_per_atom": 0, "magnetic_order": "antiferromagnetic"}, "notes_on_the_results": {"notes": ["The remaining notes are on the crystal's structure and ground state.", "In its magnetic order, a distortion strains the crystal by up to 2.5%, which is averaged out in the structure that is given."]}, "run_times": {"this_property": ["The learned potential PET-OMat, first guess at the structure, which DFT may not use (8 atoms): 6 s on 4 vCPUs (Intel Xeon).", "The learned potential PET-OMat, screening and relaxations of candidate slabs, 3 runs (at most 96 atoms): from 29 s (1 face) to 1.8 min (7 faces) on 16 vCPUs, summing to 3.1 min.", "r²SCAN relaxation in a fixed cell, 6 runs (spin-polarised, cell with vacuum): from 25 s (16 atoms, 81 k-points, 5 steps) to 4.5 min (64 atoms, 27 k-points, 6 steps) on 16 vCPUs, summing to 14 min.", "r²SCAN single point, 10 runs (spin-polarised): from 23 s (16 atoms, 1,200 k-points) to 5.9 min (32 atoms, 104 k-points, cell with vacuum) on 16 vCPUs, summing to 17 min.", "r²SCAN single point (8 atoms, 2,080 k-points, spin-polarised): 1.8 min on 4 vCPUs (Intel Xeon 6975P-C).", "Together these used 9.3 vCPU-hours.", "These runs were for 6 cuts of its faces together."]}}